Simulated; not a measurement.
{"conductor": "CuAl2 (θ phase)", "space_group": "I4/mcm (140)", "shape": "a free-standing (101) film with both faces ending in Al that, as cut, lies 0.34 Å above the next layer, of Cu", "atoms_in_the_bare_cut's_repeat": "Al8Cu4", "cover_on_the_upper_face": "F", "nominal_thickness_nm_at_r²SCAN's_lattice": 0.75, "series": ["The (101) films of CuAl2 (θ phase) with both faces ending in Al that, as cut, lies 0.34 Å above the next layer, of Cu, with F on the upper face", "Covers on the 0.75 nm (101) film of CuAl2 (θ phase) with both faces ending in Al that, as cut, lies 0.34 Å above the next layer, of Cu"], "about": "The ballistic conductance counts the channels that are open along the current, with the atoms at rest. It's the most that this perfect periodic structure could pass, with ideal contacts, and isn't a resistivity: a real line conducts far less once it's longer than a mean free path, and roughness can scatter its surface's states most.", "method": "Plane-wave PAW DFT in VASP, in r²SCAN, PBEsol and RPBE, at 450 eV, with the datasets F, Al and Cu, about 13 Å of vacuum and no dipole correction. The structure is r²SCAN's, and in PBEsol and RPBE it's scaled evenly to that method's own bulk volume, without being relaxed again. The self-consistent run, which gives the work function, has a Gaussian smearing of 0.06 eV, and k-points that span 60 Å or more. In its fixed potential we took the bands and their slopes at 192 k-points in r²SCAN. Our own script then continued each level linearly across its cell of that mesh, found the chemical potential at 300 K, and averaged the number of open channels over the electrons' energies. The bulk's values are calculated likewise, along the same direction. The nominal thickness is that of a layer that holds the conductor's atoms at the bulk's mean volume for an atom. The adsorption energy is over the bare film and half of a molecule of F2, at 0 K and with no zero-point energy, so a negative one binds. 1 fΩ m² is 10⁻¹⁵ Ω m², and one quantum is 77.5 µS.", "structure_found_by": "It's a flat cut through the crystal. It keeps r²SCAN's bulk lattice along its plane, in the shortest repeat. PBEsol relaxed all its atoms, both as cut and from a shaken start with no symmetry. The shaken one ended no lower, to within 5 meV, so r²SCAN then relaxed the other. Longer repeats and other packings weren't searched, so it needn't be the lowest form, and a real film might reconstruct or break up. One F atom in each repeat was then set on the upper face at 6 places in turn, and the whole film was shaken and relaxed in PBEsol. Those ended up to 0.49 eV apart, and r²SCAN relaxed the lowest, in any symmetry that it nearly had and that cost it no energy. Other coverages, other orders and starts beneath the face weren't tried. The cover has one atom in each repeat of the bare film, or 4.3 per nm². It's perfectly ordered, so it changes the bands but scatters nothing. Its atoms lie 4.9 Å apart, in rows that are 4.7 Å apart and run at 0° to [1-1-1] and 52° to [010]. r²SCAN's relaxation has 0.1 eV of smearing, and k-points that span 40 Å or more. With those it also tried a start with parallel moments and one with mixed signs. No moment of 0.1 μB stayed that lowers the cell by 3 meV, so the final runs start with no spin.", "tests": "Our sums gave free electrons' exact conductance within 1% in one, two and three dimensions, but they can miscount at a node or a small gap, usually upwards, unless the mesh there is very fine. Several metals' bulk conductances are within about 1% of those that a second code, our DFT code, gave by another method, and CoSi's and CuAl2's within 3%. A finer mesh moved most tested bulks' by at most about 1%. In seven films, of Cu, Ru, Mo, NiAl, MoP, CoSi and NbAs, a cutoff of 600 eV, 5 Å more vacuum, denser k-points or a finer mesh for the bands moved r²SCAN's conductance by at most 1.1%, its excess energy by 0.4% and its work function by 0.03 eV (0.7%). ", "lab_check": "The conductance hasn't been checked against measurements. The work functions missed our check, on 24 clean faces of ten elements, in films of 1.5 nm or more, against Derry, Kern and Worth's recommended values (as arXiv:1902.07811 quotes them). On average r²SCAN's were 0.28 eV (5.9%) off, PBEsol's 0.20 eV (4.2%) and RPBE's 0.41 eV (8.7%), mostly too low, where our mark was 5%. Their changes between faces were 38 to 43% off, against a mark of 35%, though about 89% had the right sign.", "results": {"r²SCAN": {"ballistic_conductance_along": {"[1-1-1]": {"in_quanta_of_2e2_over_h_per_nm_of_width": 5.75, "per_area_of_the_cross_section_per_fOhm_m2": 0.595, "the_bulk's_per_fOhm_m2": 0.955, "over_the_bulk's": 0.623, "over_the_bare_film's": 0.923, "quanta_with_the_chemical_potential_shifted_by_eV": {"-0.2": 4.72, "-0.1": 5.23, "+0.1": 4.75, "+0.2": 4.15}, "conductivity_over_the_bulk's_if_all_states_had_one_lifetime": 0.302}, "[010]": {"in_quanta_of_2e2_over_h_per_nm_of_width": 6.14, "per_area_of_the_cross_section_per_fOhm_m2": 0.635, "the_bulk's_per_fOhm_m2": 0.928, "over_the_bulk's": 0.684, "over_the_bare_film's": 0.945, "quanta_with_the_chemical_potential_shifted_by_eV": {"-0.2": 5.67, "-0.1": 6.02, "+0.1": 5.72, "+0.2": 5.49}, "conductivity_over_the_bulk's_if_all_states_had_one_lifetime": 0.337}}, "density_of_states_at_the_chemical_potential_per_eV_and_atom_of_the_conductor": 0.464, "the_bulk's_density_of_states": 0.309, "mean_of_the_two_faces'_work_functions_eV": 4.91, "adsorption_energy_eV_per_atom": -4.41}, "PBEsol": {"lengths_scaled_by": 1.0025, "ballistic_conductance_along": {"[1-1-1]": {"in_quanta_of_2e2_over_h_per_nm_of_width": 5.95, "per_area_of_the_cross_section_per_fOhm_m2": 0.614, "the_bulk's_per_fOhm_m2": 0.983, "over_the_bulk's": 0.625, "over_the_bare_film's": 0.921, "quanta_with_the_chemical_potential_shifted_by_eV": {"-0.2": 5.06, "-0.1": 5.39, "+0.1": 4.97, "+0.2": 4.33}, "conductivity_over_the_bulk's_if_all_states_had_one_lifetime": 0.316}, "[010]": {"in_quanta_of_2e2_over_h_per_nm_of_width": 6.32, "per_area_of_the_cross_section_per_fOhm_m2": 0.652, "the_bulk's_per_fOhm_m2": 0.954, "over_the_bulk's": 0.683, "over_the_bare_film's": 0.947, "quanta_with_the_chemical_potential_shifted_by_eV": {"-0.2": 5.95, "-0.1": 6.18, "+0.1": 6.01, "+0.2": 5.7}, "conductivity_over_the_bulk's_if_all_states_had_one_lifetime": 0.338}}, "density_of_states_at_the_chemical_potential_per_eV_and_atom_of_the_conductor": 0.484, "the_bulk's_density_of_states": 0.327, "mean_of_the_two_faces'_work_functions_eV": 4.88, "adsorption_energy_eV_per_atom": -4.16}, "RPBE": {"lengths_scaled_by": 1.0202, "ballistic_conductance_along": {"[1-1-1]": {"in_quanta_of_2e2_over_h_per_nm_of_width": 5.76, "per_area_of_the_cross_section_per_fOhm_m2": 0.585, "the_bulk's_per_fOhm_m2": 0.971, "over_the_bulk's": 0.602, "over_the_bare_film's": 0.919, "quanta_with_the_chemical_potential_shifted_by_eV": {"-0.2": 5.01, "-0.1": 5.29, "+0.1": 4.96, "+0.2": 4.31}, "conductivity_over_the_bulk's_if_all_states_had_one_lifetime": 0.31}, "[010]": {"in_quanta_of_2e2_over_h_per_nm_of_width": 6.15, "per_area_of_the_cross_section_per_fOhm_m2": 0.624, "the_bulk's_per_fOhm_m2": 0.943, "over_the_bulk's": 0.662, "over_the_bare_film's": 0.94, "quanta_with_the_chemical_potential_shifted_by_eV": {"-0.2": 5.93, "-0.1": 6.0, "+0.1": 5.98, "+0.2": 5.73}, "conductivity_over_the_bulk's_if_all_states_had_one_lifetime": 0.33}}, "density_of_states_at_the_chemical_potential_per_eV_and_atom_of_the_conductor": 0.494, "the_bulk's_density_of_states": 0.335, "mean_of_the_two_faces'_work_functions_eV": 4.74, "adsorption_energy_eV_per_atom": -3.99}}, "agreement_on_the_conductance_per_area": {"[1-1-1]": {"range_across_methods_as_percent_of_their_mean": 5, "it_is": "below the bulk's in every method"}, "[010]": {"range_across_methods_as_percent_of_their_mean": 4, "it_is": "below the bulk's in every method"}}, "inside_the_film": {"about": "In r²SCAN. The shares of the conductance along [1-1-1] weigh each state by its projections on the atoms' spheres, which favour d orbitals.", "layers": 12, "spacings_of_the_top_layers_in_the_bulk_and_here_A": [[0.34, 0.256], [0.34, 0.423], [1.192, 1.101]], "the_cover": {"atoms_per_nm2": 4.3, "height_over_the_conductor's_highest_atom_A": 1.36, "bonds_within_1.25_times_its_shortest_A": {"Al": [1.7]}, "percent_of_the_conductance": 1.9}, "percent_of_the_conductance_by_layer_from_the_top": [["Al", 4.2], ["Cu", 13.2], ["Al", 5.0], ["Al", 5.2], ["Cu", 12.4], ["Al", 6.4], ["Al", 4.7], ["Cu", 14.9], ["Al", 5.2], ["Al", 4.8], ["Cu", 14.3], ["Al", 7.8]]}, "structure_in_r²SCAN": {"repeat_A": [[4.8699, 0.0, 0.0], [1.1798, 4.7248, 0.0]], "currents'_directions": {"[1-1-1]": [1.0, 0.0, 0.0], "[010]": [0.616, -0.788, 0.0]}, "atoms_A": [["Al", 1.867, 3.536, 7.585], ["Cu", 4.283, 3.355, 7.856], ["Al", 3.087, 1.136, 8.231], ["Al", 0.71, 1.788, 9.4], ["Cu", 0.689, 4.327, 9.737], ["Al", 3.118, 3.708, 10.094], ["Al", 3.119, 1.249, 11.179], ["Cu", 1.871, 5.311, 11.643], ["Al", 0.695, 3.084, 11.94], ["Al", 3.219, 3.684, 13.041], ["Cu", 2.002, 1.537, 13.463], ["Al", -0.614, 0.919, 13.72], ["F", 0.389, 1.02, 15.085]]}, "run_times": ["r²SCAN relaxation of a bulk crystal, in VASP, 2 runs (6 atoms): 89 to 274 s each on 16 vCPUs (AMD EPYC).", "r²SCAN bands of a bulk crystal, in VASP (6 atoms): 454 s on 32 vCPUs (AMD EPYC).", "PBEsol relaxation of a bulk crystal, in VASP, 2 runs (6 atoms): 40 to 126 s each on 16 vCPUs (AMD EPYC).", "PBEsol bands of a bulk crystal, in VASP (6 atoms): 163 s on 32 vCPUs (AMD EPYC).", "RPBE relaxation of a bulk crystal, in VASP, 2 runs (6 atoms): 39 to 134 s each on 16 vCPUs (AMD EPYC).", "RPBE bands of a bulk crystal, in VASP (6 atoms): 176 s on 32 vCPUs (Intel Xeon).", "PBEsol relaxation of a film, in VASP, 9 runs (12 to 13 atoms): 132 to 1,601 s each on 16 vCPUs (AMD EPYC, Intel Xeon).", "r²SCAN relaxation of a film, in VASP, 2 runs (12 to 13 atoms): 1,890 to 2,143 s each on 16 vCPUs (AMD EPYC).", "r²SCAN single point of a film, in VASP, 5 runs (12 to 13 atoms): 504 to 1,658 s each on 16 vCPUs (AMD EPYC).", "r²SCAN bands of a film, in VASP, 2 runs (12 to 13 atoms): 2,214 to 2,837 s each on 16 vCPUs (AMD EPYC).", "r²SCAN single point of a bulk crystal, in VASP (6 atoms): 429 s on 16 vCPUs (Intel Xeon).", "PBEsol bands of a film, in VASP, 2 runs (12 to 13 atoms): 1,012 to 1,384 s each on 16 vCPUs (AMD EPYC, Intel Xeon).", "PBEsol single point of a bulk crystal, in VASP (6 atoms): 196 s on 16 vCPUs (AMD EPYC).", "RPBE bands of a film, in VASP, 2 runs (12 to 13 atoms): 1,034 to 1,545 s each on 16 vCPUs (AMD EPYC).", "RPBE single point of a bulk crystal, in VASP (6 atoms): 186 s on 16 vCPUs (AMD EPYC).", "PBEsol relaxation of a film, in VASP, which ended unfinished, 3 runs (13 atoms): 1,621 to 2,344 s each on 16 vCPUs (AMD EPYC).", "r²SCAN relaxation of a molecule, in VASP, 2 runs (2 atoms): 22 to 31 s each on 16 vCPUs (AMD EPYC).", "r²SCAN single point of a molecule, in VASP (2 atoms): 42 s on 16 vCPUs (AMD EPYC).", "PBEsol single point of a film, in VASP (12 atoms): 275 s on 16 vCPUs (AMD EPYC).", "PBEsol relaxation of a molecule, in VASP, 2 runs (2 atoms): 6 to 47 s each on 16 vCPUs (AMD EPYC).", "PBEsol single point of a molecule, in VASP (2 atoms): 12 s on 16 vCPUs (AMD EPYC).", "RPBE single point of a film, in VASP (12 atoms): 289 s on 16 vCPUs (Intel Xeon).", "RPBE relaxation of a molecule, in VASP, 2 runs (2 atoms): 8 to 17 s each on 16 vCPUs (AMD EPYC).", "RPBE single point of a molecule, in VASP (2 atoms): 12 s on 16 vCPUs (AMD EPYC)."]}